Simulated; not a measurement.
{"material": "monolayer α-In₂Se₃ (tetrahedral In down) on TiN(110)", "family": "contacts to monolayer semiconductors", "design": {"channel": "tetra-down-In2Se3", "contact": "TiN", "face": "(110)"}, "system": "monolayer α-In₂Se₃ (tetrahedral In down) on TiN(110)", "channel": "α-In₂Se₃ (tetrahedral In down)", "contact": "TiN", "contact_structure": "rock salt", "contact_face": "(110)", "method": "One unstrained sheet on a slab of the contact, relaxed in r²SCAN+rVV10 by our DFT code, with 0.1 eV of Gaussian smearing, from a structure that the learned potential PET-MAD had chosen and relaxed. The free sheet's HSE06 band edges, with spin–orbit shifts from r²SCAN in VASP, are placed by the electrostatic potential at the sheet's innermost atoms. The values are the cells' weighted mean.", "check_against_measurements": {"summary": "Against published spectra of 18 monolayers on clean conductors (such as those of Bruix et al.), hole barriers were 0.20 eV off (root mean square, and 0.64 at worst), and the change from one channel to another 0.13 eV off, while three monolayer transistors' electron barriers (Xing et al. and Liu et al.) were 0.16 to 0.63 eV under the calculated ones. The change from one contact to another is much less sure: in those spectra it was 0.23 eV off, no better than predicting no change (0.20), and in devices, mostly of thicker flakes that were calculated as one sheet, it was 0.34 eV off against 0.42, a gain that rests on one laboratory's series, with only 5 of 14 large calculated changes measured at half their size or more. One more measured contact gave no result, as its relaxation didn't settle. A later comparison, with one spectrum each of MoSSe, WSSe, PtTe₂, phosphorene, arsenene and PbI₂ (such as that of Sakano et al.), was worse: their hole barriers were 0.38 eV off (0.73 for phosphorene), and a change of channel 0.41 eV, against 0.73 for predicting none. Beyond those, only the dichalcogenides of Mo and W, PtSe₂, InSe and GaSe were compared. The other properties, the metallic compounds and most of the other contacts weren't.", "properties": {"electron barrier": {"bar": "missed, with an error of 0.23 eV in a change of contact in spectra, against 0.20 for predicting no change, though it met the bar in devices and, over all the spectra, for a change of channel", "least_change_taken_as_resolved": "0.45 eV"}, "hole barrier": {"bar": "missed, with an error of 0.23 eV in a change of contact in spectra, against 0.20 for predicting no change, though it met the bar in devices and, over all the spectra, for a change of channel", "least_change_taken_as_resolved": "0.45 eV"}}, "failed": {"a barrier's change between two contacts, against spectra": "an error in a change of 0.23 eV, against a bar of 0.40 and 0.20 for predicting no change, though it beat that against devices"}}, "limits": "This is an ideal, clean and static contact to an undoped sheet, unlike a metal that is evaporated straight onto one. The free sheet's edges are moved rigidly, which leaves out the contact's screening of the gap and the mixing of their states. Barriers read from transistors can be far lower. Only pure Fe, Co and Ni have spin, and no charge density wave is looked for, though a contact's free top layer can relax into one. The sheet can shift one thin slab's work function by up to about 0.3 eV.", "notes": ["its edges are moved with the potential at its middle, so once carriers enter a band that lies on one side, the barriers can be off by about 0.3 eV"], "caution": "Some of these results are doubtful; see the notes after them.", "definitions": "The electron barrier is the sheet's conduction edge less the Fermi level, and the hole barrier the Fermi level less its valence edge. The spacing is between the two facing planes of atoms. The work of separation parts the two without letting either relax.", "free_sheet": {"structure": "α", "lattice_A": [4.028, 4.028], "ionisation_energy_eV": 5.498, "electron_affinity_eV": 3.96}, "values": {"electron_barrier_eV": 0.055, "hole_barrier_eV": 1.483, "work_function_of_slab_underside_eV": 3.061, "vacuum_level_change_on_adding_sheet_eV": 2.106, "rigid_work_of_separation_J_per_m2": 2.746, "spacing_between_outer_planes_A": 2.35}, "cells": [{"contact_thickness": "6 planes", "contact_strains": [0.0368, -0.0336], "area_A2": 126.45, "weight": 0.5, "values": {"electron_barrier_eV": 0.073, "hole_barrier_eV": 1.464, "work_function_of_slab_underside_eV": 3.015, "vacuum_level_change_on_adding_sheet_eV": 2.199, "rigid_work_of_separation_J_per_m2": 2.763, "spacing_between_outer_planes_A": 2.306}, "largest_force_eV_per_A": 0.039, "structure_from_learned_potential": {"cell_A": [[-2.014, 10.465, 0.0], [-12.083, 0.0, 0.0], [0.0, 0.0, 30.662]], "symbols": ["Se", "In", "Se", "In", "Se", "Se", "In", "Se", "In", "Se", "Se", "In", "Se", "In", "Se", "Se", "In", "Se", "In", "Se", "Se", "In", "Se", "In", "Se", "Se", "In", "Se", "In", "Se", "Se", "In", "Se", "In", "Se", "Se", "In", "Se", "In", "Se", "Se", "In", "Se", "In", "Se", "Ti", "Ti", "Ti", "Ti", "Ti", "Ti", "Ti", "Ti", "Ti", "Ti", "N", "N", "N", "N", "N", "N", "N", "N", "N", "N", "Ti", "Ti", "Ti", "Ti", "Ti", "Ti", "Ti", "Ti", "Ti", "Ti", "N", "N", "N", "N", "N", "N", "N", "N", "N", "N", "Ti", "Ti", "Ti", "Ti", "Ti", "Ti", "Ti", "Ti", "Ti", "Ti", "N", "N", "N", "N", "N", "N", "N", "N", "N", "N", "Ti", "Ti", "Ti", "Ti", "Ti", "Ti", "Ti", "Ti", "Ti", "Ti", "N", "N", "N", "N", "N", "N", "N", "N", "N", "N", "Ti", "Ti", "Ti", "Ti", "Ti", "Ti", "Ti", "Ti", "Ti", "Ti", "N", "N", "N", "N", "N", "N", "N", "N", "N", "N", "Ti", "Ti", "Ti", "Ti", "Ti", "Ti", "Ti", "Ti", "Ti", "Ti", "N", "N", "N", "N", "N", "N", "N", "N", "N", "N"], "positions_A": [[-8.665, -0.355, 16.849], [-7.088, 1.926, 17.387], [-7.232, 1.156, 20.143], [-5.045, 0.273, 21.749], [-7.045, -1.062, 23.102], [-9.403, 3.048, 16.563], [-10.573, 5.148, 17.894], [-9.011, 4.968, 20.19], [-7.08, 3.665, 21.922], [-8.99, 2.475, 23.348], [-12.41, 6.574, 16.563], [-12.805, 8.975, 17.98], [-11.472, 8.265, 20.199], [-9.115, 6.938, 22.206], [-11.025, 5.787, 23.56], [-5.344, -0.08, 16.604], [-4.636, 2.913, 18.283], [-3.098, 1.315, 19.793], [-0.876, 0.098, 22.137], [-3.124, -0.818, 23.282], [-6.614, 4.788, 16.398], [-7.084, 6.108, 18.63], [-5.113, 4.933, 20.021], [-2.808, 3.784, 22.455], [-5.014, 2.532, 23.14], [-8.996, 7.22, 17.114], [-9.328, 9.15, 18.892], [-6.996, 8.427, 20.024], [-4.908, 7.301, 22.11], [-6.929, 5.984, 23.269], [-0.605, -0.091, 16.836], [-0.249, 2.63, 18.108], [0.892, 1.337, 20.408], [2.91, 0.144, 22.007], [1.041, -1.119, 23.494], [-2.533, 3.711, 16.709], [-2.859, 6.16, 18.394], [-1.181, 4.798, 20.567], [0.891, 3.459, 22.174], [-0.997, 2.334, 23.662], [-4.878, 7.471, 16.638], [-5.089, 9.555, 18.337], [-3.246, 8.491, 20.185], [-0.957, 6.951, 22.334], [-3.102, 6.103, 23.656], [-10.079, 2.176, 14.344], [-5.068, 0.977, 14.378], [-8.221, 4.344, 14.523], [-11.083, 7.344, 14.441], [0.013, -0.018, 14.353], [-3.006, 3.145, 14.336], [-6.052, 6.261, 14.472], [-8.837, 9.137, 14.689], [-1.016, 5.251, 14.471], [-4.057, 8.359, 14.43], [-9.558, 5.747, 14.396], [-4.503, 4.659, 14.313], [-7.5, 7.786, 14.404], [-8.731, 0.714, 14.324], [-11.631, 3.709, 14.387], [-2.532, 6.812, 14.36], [-5.469, 9.864, 14.332], [-6.425, 2.452, 14.375], [-12.6, 8.942, 14.381], [-1.53, 1.58, 14.35], [-11.542, 9.945, 13.081], [-6.505, 8.863, 13.01], [-7.564, 1.563, 13.062], [-10.628, 4.746, 13.031], [-13.588, 7.849, 13.082], [-2.505, 0.511, 13.057], [-5.556, 3.641, 13.069], [-8.572, 6.798, 13.008], [-0.525, 2.635, 13.062], [-3.52, 5.756, 13.064], [-9.07, 3.175, 13.002], [-4.032, 2.07, 12.996], [-7.059, 5.222, 13.021], [-10.042, 8.385, 13.057], [-11.1, 1.061, 12.986], [-2.017, 4.189, 13.005], [-5.011, 7.315, 13.016], [-6.062, -0.055, 13.05], [-12.09, 6.302, 13.029], [-3.004, 9.411, 13.011], [-11.076, 7.325, 11.482], [-6.042, 6.279, 11.482], [-9.063, 9.418, 11.482], [-10.07, 2.093, 11.482], [-13.09, 5.232, 11.482], [-4.028, 8.372, 11.482], [-5.035, 1.046, 11.482], [-8.056, 4.186, 11.482], [0.0, 0.0, 11.482], [-3.021, 3.139, 11.482], [-8.559, 0.523, 11.465], [-5.538, 9.941, 11.465], [-6.545, 2.616, 11.465], [-9.566, 5.756, 11.465], [-12.587, 8.895, 11.465], [-1.51, 1.57, 11.465], [-4.531, 4.709, 11.465], [-7.552, 7.848, 11.465], [-11.58, 3.663, 11.465], [-2.517, 6.802, 11.465], [-10.573, 4.709, 9.947], [-5.538, 3.663, 9.947], [-8.559, 6.802, 9.947], [-11.58, 9.941, 9.947], [-12.587, 2.616, 9.947], [-3.524, 5.756, 9.947], [-6.545, 8.895, 9.947], [-7.552, 1.57, 9.947], [-13.594, 7.848, 9.947], [-2.517, 0.523, 9.947], [-10.07, 8.372, 9.978], [-5.035, 7.325, 9.978], [-8.056, 10.465, 9.978], [-9.063, 3.139, 9.978], [-12.084, 6.279, 9.978], [-3.021, 9.418, 9.978], [-4.028, 2.093, 9.978], [-7.049, 5.232, 9.978], [-11.076, 1.046, 9.978], [-2.014, 4.186, 9.978], [-10.07, 2.093, 8.386], [-5.035, 1.046, 8.386], [-8.056, 4.186, 8.386], [-11.076, 7.325, 8.386], [-12.084, 0.0, 8.386], [-3.021, 3.139, 8.386], [-6.042, 6.279, 8.386], [-9.063, 9.418, 8.386], [-13.09, 5.232, 8.386], [-4.028, 8.372, 8.386], [-9.566, 5.756, 8.449], [-4.531, 4.709, 8.449], [-7.552, 7.848, 8.449], [-8.559, 0.523, 8.449], [-11.58, 3.663, 8.449], [-2.517, 6.802, 8.449], [-5.538, 9.941, 8.449], [-6.545, 2.616, 8.449], [-12.587, 8.895, 8.449], [-1.51, 1.57, 8.449], [-11.58, 9.941, 7.138], [-6.545, 8.895, 7.138], [-7.552, 1.57, 7.138], [-10.573, 4.709, 7.138], [-1.51, 7.848, 7.138], [-2.517, 0.523, 7.138], [-5.538, 3.663, 7.138], [-8.559, 6.802, 7.138], [-0.503, 2.616, 7.138], [-3.524, 5.756, 7.138], [-9.063, 3.139, 7.0], [-4.028, 2.093, 7.0], [-7.049, 5.232, 7.0], [-10.07, 8.372, 7.0], [-11.076, 1.046, 7.0], [-2.014, 4.186, 7.0], [-5.035, 7.325, 7.0], [-6.042, 0.0, 7.0], [-12.084, 6.279, 7.0], [-3.021, 9.418, 7.0]]}, "structure_after_dft": {"cell_A": [[-2.014, 10.465, 0.0], [-12.083, 0.0, 0.0], [0.0, 0.0, 30.662]], "symbols": ["Se", "In", "Se", "In", "Se", "Se", "In", "Se", "In", "Se", "Se", "In", "Se", "In", "Se", "Se", "In", "Se", "In", "Se", "Se", "In", "Se", "In", "Se", "Se", "In", "Se", "In", "Se", "Se", "In", "Se", "In", "Se", "Se", "In", "Se", "In", "Se", "Se", "In", "Se", "In", "Se", "Ti", "Ti", "Ti", "Ti", "Ti", "Ti", "Ti", "Ti", "Ti", "Ti", "N", "N", "N", "N", "N", "N", "N", "N", "N", "N", "Ti", "Ti", "Ti", "Ti", "Ti", "Ti", "Ti", "Ti", "Ti", "Ti", "N", "N", "N", "N", "N", "N", "N", "N", "N", "N", "Ti", "Ti", "Ti", "Ti", "Ti", "Ti", "Ti", "Ti", "Ti", "Ti", "N", "N", "N", "N", "N", "N", "N", "N", "N", "N", "Ti", "Ti", "Ti", "Ti", "Ti", "Ti", "Ti", "Ti", "Ti", "Ti", "N", "N", "N", "N", "N", "N", "N", "N", "N", "N", "Ti", "Ti", "Ti", "Ti", "Ti", "Ti", "Ti", "Ti", "Ti", "Ti", "N", "N", "N", "N", "N", "N", "N", "N", "N", "N", "Ti", "Ti", "Ti", "Ti", "Ti", "Ti", "Ti", "Ti", "Ti", "Ti", "N", "N", "N", "N", "N", "N", "N", "N", "N", "N"], "positions_A": [[-9.457, -0.333, 17.119], [-7.71, 1.611, 17.652], [-7.731, 0.92, 20.305], [-5.502, 0.06, 21.846], [-7.385, -1.313, 23.227], [-9.456, 3.199, 16.498], [-11.181, 4.95, 17.863], [-9.542, 4.838, 20.067], [-7.509, 3.402, 21.854], [-9.531, 2.288, 23.255], [-12.918, 6.461, 16.603], [-13.47, 9.442, 18.736], [-11.747, 8.018, 20.334], [-9.619, 6.752, 22.143], [-11.501, 5.68, 23.622], [-5.733, -0.133, 16.584], [-5.236, 2.7, 18.326], [-3.759, 1.086, 19.952], [-1.438, -0.112, 21.91], [-3.541, -1.207, 23.139], [-6.584, 4.787, 16.418], [-7.627, 5.868, 18.516], [-5.595, 4.748, 20.078], [-3.338, 3.503, 22.196], [-5.476, 2.316, 23.215], [-9.564, 7.072, 16.795], [-9.82, 8.831, 18.69], [-7.444, 8.154, 19.81], [-5.463, 6.904, 21.965], [-7.478, 5.708, 23.229], [-0.991, -0.137, 16.768], [-0.517, 2.418, 17.8], [0.279, 1.196, 20.196], [2.574, -0.15, 22.104], [0.51, -1.271, 23.334], [-3.038, 3.173, 16.903], [-3.167, 5.816, 18.263], [-1.468, 4.573, 20.491], [0.35, 3.369, 22.264], [-1.57, 2.063, 23.513], [-4.899, 7.469, 16.578], [-5.526, 9.472, 18.242], [-3.592, 8.301, 19.987], [-1.415, 6.743, 22.263], [-3.571, 5.814, 23.476], [-10.004, 2.056, 14.374], [-5.05, 0.992, 14.412], [-8.089, 4.245, 14.469], [-11.204, 7.438, 14.533], [0.03, -0.037, 14.404], [-3.031, 3.152, 14.386], [-6.122, 6.358, 14.461], [-8.913, 9.244, 14.475], [-0.963, 5.223, 14.414], [-4.076, 8.387, 14.426], [-9.495, 5.669, 14.324], [-4.466, 4.642, 14.319], [-7.54, 7.815, 14.384], [-8.621, 0.598, 14.349], [-11.657, 3.744, 14.371], [-2.58, 6.863, 14.302], [-5.522, 9.931, 14.334], [-6.472, 2.533, 14.35], [-12.6, 8.91, 14.391], [-1.532, 1.609, 14.328], [-11.545, 9.941, 13.065], [-6.529, 8.898, 13.004], [-7.524, 1.555, 13.069], [-10.585, 4.725, 13.055], [-13.63, 7.853, 13.034], [-2.508, 0.53, 13.063], [-5.536, 3.652, 13.065], [-8.583, 6.774, 13.025], [-0.5, 2.617, 13.076], [-3.547, 5.77, 13.079], [-9.061, 3.125, 13.016], [-4.02, 2.088, 13.003], [-7.046, 5.237, 13.007], [-10.077, 8.354, 13.051], [-11.08, 1.039, 12.996], [-2.017, 4.195, 13.0], [-5.036, 7.336, 13.012], [-6.042, -0.027, 13.028], [-12.085, 6.296, 13.041], [-3.014, 9.437, 13.009], [-11.076, 7.325, 11.504], [-6.042, 6.279, 11.504], [-9.063, 9.418, 11.504], [-10.07, 2.093, 11.504], [-13.09, 5.232, 11.504], [-4.028, 8.372, 11.504], [-5.035, 1.046, 11.504], [-8.056, 4.186, 11.504], [0.0, 0.0, 11.504], [-3.021, 3.139, 11.504], [-8.559, 0.523, 11.468], [-5.538, 9.941, 11.468], [-6.545, 2.616, 11.468], [-9.566, 5.756, 11.468], [-12.587, 8.895, 11.468], [-1.51, 1.57, 11.468], [-4.531, 4.709, 11.468], [-7.552, 7.848, 11.468], [-11.58, 3.663, 11.468], [-2.517, 6.802, 11.468], [-10.573, 4.709, 9.971], [-5.538, 3.663, 9.971], [-8.559, 6.802, 9.971], [-11.58, 9.941, 9.971], [-12.587, 2.616, 9.971], [-3.524, 5.756, 9.971], [-6.545, 8.895, 9.971], [-7.552, 1.57, 9.971], [-13.594, 7.848, 9.971], [-2.517, 0.523, 9.971], [-10.07, 8.372, 9.988], [-5.035, 7.325, 9.988], [-8.056, 10.465, 9.988], [-9.063, 3.139, 9.988], [-12.084, 6.279, 9.988], [-3.021, 9.418, 9.988], [-4.028, 2.093, 9.988], [-7.049, 5.232, 9.988], [-11.076, 1.046, 9.988], [-2.014, 4.186, 9.988], [-10.07, 2.093, 8.392], [-5.035, 1.046, 8.392], [-8.056, 4.186, 8.392], [-11.076, 7.325, 8.392], [-12.084, 0.0, 8.392], [-3.021, 3.139, 8.392], [-6.042, 6.279, 8.392], [-9.063, 9.418, 8.392], [-13.09, 5.232, 8.392], [-4.028, 8.372, 8.392], [-9.566, 5.756, 8.468], [-4.531, 4.709, 8.468], [-7.552, 7.848, 8.468], [-8.559, 0.523, 8.468], [-11.58, 3.663, 8.468], [-2.517, 6.802, 8.468], [-5.538, 9.941, 8.468], [-6.545, 2.616, 8.468], [-12.587, 8.895, 8.468], [-1.51, 1.57, 8.468], [-11.58, 9.941, 7.137], [-6.545, 8.895, 7.137], [-7.552, 1.57, 7.137], [-10.573, 4.709, 7.137], [-1.51, 7.848, 7.137], [-2.517, 0.523, 7.137], [-5.538, 3.663, 7.137], [-8.559, 6.802, 7.137], [-0.503, 2.616, 7.137], [-3.524, 5.756, 7.137], [-9.063, 3.139, 7.03], [-4.028, 2.093, 7.03], [-7.049, 5.232, 7.03], [-10.07, 8.372, 7.03], [-11.076, 1.046, 7.03], [-2.014, 4.186, 7.03], [-5.035, 7.325, 7.03], [-6.042, 0.0, 7.03], [-12.084, 6.279, 7.03], [-3.021, 9.418, 7.03]]}}, {"contact_thickness": "7 planes", "contact_strains": [0.0368, -0.0336], "area_A2": 126.45, "weight": 0.5, "values": {"electron_barrier_eV": 0.036, "hole_barrier_eV": 1.501, "work_function_of_slab_underside_eV": 3.108, "vacuum_level_change_on_adding_sheet_eV": 2.012, "rigid_work_of_separation_J_per_m2": 2.729, "spacing_between_outer_planes_A": 2.395}, "largest_force_eV_per_A": 0.034, "structure_from_learned_potential": {"cell_A": [[-2.014, 10.465, 0.0], [-12.083, 0.0, 0.0], [0.0, 0.0, 32.309]], "symbols": ["Se", "In", "Se", "In", "Se", "Se", "In", "Se", "In", "Se", "Se", "In", "Se", "In", "Se", "Se", "In", "Se", "In", "Se", "Se", "In", "Se", "In", "Se", "Se", "In", "Se", "In", "Se", "Se", "In", "Se", "In", "Se", "Se", "In", "Se", "In", "Se", "Se", "In", "Se", "In", "Se", "Ti", "Ti", "Ti", "Ti", "Ti", "Ti", "Ti", "Ti", "Ti", "Ti", "N", "N", "N", "N", "N", "N", "N", "N", "N", "N", "Ti", "Ti", "Ti", "Ti", "Ti", "Ti", "Ti", "Ti", "Ti", "Ti", "N", "N", "N", "N", "N", "N", "N", "N", "N", "N", "Ti", "Ti", "Ti", "Ti", "Ti", "Ti", "Ti", "Ti", "Ti", "Ti", "N", "N", "N", "N", "N", "N", "N", "N", "N", "N", "Ti", "Ti", "Ti", "Ti", "Ti", "Ti", "Ti", "Ti", "Ti", "Ti", "N", "N", "N", "N", "N", "N", "N", "N", "N", "N", "Ti", "Ti", "Ti", "Ti", "Ti", "Ti", "Ti", "Ti", "Ti", "Ti", "N", "N", "N", "N", "N", "N", "N", "N", "N", "N", "Ti", "Ti", "Ti", "Ti", "Ti", "Ti", "Ti", "Ti", "Ti", "Ti", "N", "N", "N", "N", "N", "N", "N", "N", "N", "N", "Ti", "Ti", "Ti", "Ti", "Ti", "Ti", "Ti", "Ti", "Ti", "Ti", "N", "N", "N", "N", "N", "N", "N", "N", "N", "N"], "positions_A": [[-14.165, 4.128, 18.243], [-14.665, 6.44, 19.92], [-13.039, 5.397, 21.808], [-10.918, 3.746, 23.98], [-13.028, 2.784, 25.227], [-17.023, 7.303, 18.13], [-15.682, 9.926, 18.236], [-14.717, 9.01, 20.613], [-12.644, 7.363, 23.613], [-14.899, 6.498, 24.895], [-17.916, 11.158, 18.344], [-17.88, 13.265, 19.827], [-16.953, 12.49, 22.02], [-14.786, 11.125, 23.618], [-16.844, 9.878, 24.614], [-9.135, 3.363, 18.037], [-10.566, 5.935, 20.21], [-8.794, 4.985, 22.196], [-7.123, 3.961, 24.158], [-8.986, 2.565, 25.309], [-12.144, 6.887, 18.173], [-12.142, 9.372, 19.631], [-10.701, 8.409, 21.774], [-8.82, 7.529, 23.65], [-10.792, 6.196, 25.03], [-13.201, 11.411, 18.099], [-13.694, 13.746, 19.602], [-13.027, 12.264, 21.965], [-10.784, 10.925, 23.575], [-12.838, 9.725, 24.755], [-5.813, 3.774, 18.674], [-6.803, 5.464, 20.456], [-4.571, 5.548, 21.742], [-2.827, 4.083, 23.867], [-4.922, 2.85, 24.994], [-8.324, 6.535, 18.708], [-7.042, 8.772, 19.242], [-6.805, 8.726, 21.824], [-4.933, 7.461, 23.607], [-6.868, 6.435, 25.077], [-9.302, 9.916, 18.353], [-9.48, 12.319, 19.318], [-9.034, 12.178, 21.888], [-6.876, 11.094, 23.382], [-8.745, 9.877, 24.914], [-10.013, 2.022, 16.02], [-5.025, 1.072, 15.903], [-8.17, 4.258, 15.912], [-11.081, 7.276, 15.896], [0.015, -0.023, 15.918], [-2.931, 3.122, 15.918], [-5.959, 6.264, 15.918], [-9.02, 9.376, 15.858], [-1.037, 5.289, 16.046], [-4.042, 8.367, 15.886], [-9.591, 5.78, 15.887], [-4.592, 4.759, 15.875], [-7.617, 7.908, 15.887], [-8.608, 0.587, 15.865], [-11.645, 3.73, 15.887], [-2.497, 6.769, 15.888], [-5.475, 9.855, 15.833], [-6.441, 2.513, 15.905], [-12.616, 8.952, 15.868], [-1.532, 1.588, 15.886], [-11.59, 9.957, 14.573], [-6.53, 8.883, 14.538], [-7.54, 1.584, 14.583], [-10.619, 4.711, 14.56], [-13.588, 7.854, 14.595], [-2.502, 0.511, 14.541], [-5.541, 3.662, 14.6], [-8.549, 6.812, 14.549], [-0.49, 2.636, 14.579], [-3.51, 5.749, 14.58], [-9.058, 3.156, 14.538], [-4.018, 2.087, 14.537], [-7.054, 5.242, 14.54], [-10.069, 8.378, 14.523], [-11.09, 1.052, 14.52], [-2.01, 4.189, 14.543], [-5.046, 7.309, 14.502], [-6.028, 0.009, 14.539], [-12.097, 6.288, 14.531], [-3.007, 9.406, 14.485], [-11.076, 7.325, 12.998], [-6.042, 6.279, 12.998], [-9.063, 9.418, 12.998], [-10.07, 2.093, 12.998], [-13.09, 5.232, 12.998], [-4.028, 8.372, 12.998], [-5.035, 1.046, 12.998], [-8.056, 4.186, 12.998], [0.0, 0.0, 12.998], [-3.021, 3.139, 12.998], [-8.559, 0.523, 12.972], [-5.538, 9.941, 12.972], [-6.545, 2.616, 12.972], [-9.566, 5.756, 12.972], [-12.587, 8.895, 12.972], [-1.51, 1.57, 12.972], [-4.531, 4.709, 12.972], [-7.552, 7.848, 12.972], [-11.58, 3.663, 12.972], [-2.517, 6.802, 12.972], [-10.573, 4.709, 11.476], [-5.538, 3.663, 11.476], [-8.559, 6.802, 11.476], [-11.58, 9.941, 11.476], [-12.587, 2.616, 11.476], [-3.524, 5.756, 11.476], [-6.545, 8.895, 11.476], [-7.552, 1.57, 11.476], [-13.594, 7.848, 11.476], [-2.517, 0.523, 11.476], [-10.07, 8.372, 11.478], [-5.035, 7.325, 11.478], [-8.056, 10.465, 11.478], [-9.063, 3.139, 11.478], [-12.084, 6.279, 11.478], [-3.021, 9.418, 11.478], [-4.028, 2.093, 11.478], [-7.049, 5.232, 11.478], [-11.076, 1.046, 11.478], [-2.014, 4.186, 11.478], [-10.07, 2.093, 9.954], [-5.035, 1.046, 9.954], [-8.056, 4.186, 9.954], [-11.076, 7.325, 9.954], [-12.084, 0.0, 9.954], [-3.021, 3.139, 9.954], [-6.042, 6.279, 9.954], [-9.063, 9.418, 9.954], [-13.09, 5.232, 9.954], [-4.028, 8.372, 9.954], [-9.566, 5.756, 9.984], [-4.531, 4.709, 9.984], [-7.552, 7.848, 9.984], [-8.559, 0.523, 9.984], [-11.58, 3.663, 9.984], [-2.517, 6.802, 9.984], [-5.538, 9.941, 9.984], [-6.545, 2.616, 9.984], [-12.587, 8.895, 9.984], [-1.51, 1.57, 9.984], [-11.58, 9.941, 8.388], [-6.545, 8.895, 8.388], [-7.552, 1.57, 8.388], [-10.573, 4.709, 8.388], [-1.51, 7.848, 8.388], [-2.517, 0.523, 8.388], [-5.538, 3.663, 8.388], [-8.559, 6.802, 8.388], [-0.503, 2.616, 8.388], [-3.524, 5.756, 8.388], [-9.063, 3.139, 8.452], [-4.028, 2.093, 8.452], [-7.049, 5.232, 8.452], [-10.07, 8.372, 8.452], [-11.076, 1.046, 8.452], [-2.014, 4.186, 8.452], [-5.035, 7.325, 8.452], [-6.042, 0.0, 8.452], [-12.084, 6.279, 8.452], [-3.021, 9.418, 8.452], [-11.076, 7.325, 7.139], [-6.042, 6.279, 7.139], [-9.063, 9.418, 7.139], [-10.07, 2.093, 7.139], [-13.09, 5.232, 7.139], [-4.028, 8.372, 7.139], [-5.035, 1.046, 7.139], [-8.056, 4.186, 7.139], [-14.097, 10.465, 7.139], [-3.021, 3.139, 7.139], [-8.559, 0.523, 7.0], [-5.538, 9.941, 7.0], [-6.545, 2.616, 7.0], [-9.566, 5.756, 7.0], [-12.587, 8.895, 7.0], [-1.51, 1.57, 7.0], [-4.531, 4.709, 7.0], [-7.552, 7.848, 7.0], [-11.58, 3.663, 7.0], [-2.517, 6.802, 7.0]]}, "structure_after_dft": {"cell_A": [[-2.014, 10.465, 0.0], [-12.083, 0.0, 0.0], [0.0, 0.0, 32.309]], "symbols": ["Se", "In", "Se", "In", "Se", "Se", "In", "Se", "In", "Se", "Se", "In", "Se", "In", "Se", "Se", "In", "Se", "In", "Se", "Se", "In", "Se", "In", "Se", "Se", "In", "Se", "In", "Se", "Se", "In", "Se", "In", "Se", "Se", "In", "Se", "In", "Se", "Se", "In", "Se", "In", "Se", "Ti", "Ti", "Ti", "Ti", "Ti", "Ti", "Ti", "Ti", "Ti", "Ti", "N", "N", "N", "N", "N", "N", "N", "N", "N", "N", "Ti", "Ti", "Ti", "Ti", "Ti", "Ti", "Ti", "Ti", "Ti", "Ti", "N", "N", "N", "N", "N", "N", "N", "N", "N", "N", "Ti", "Ti", "Ti", "Ti", "Ti", "Ti", "Ti", "Ti", "Ti", "Ti", "N", "N", "N", "N", "N", "N", "N", "N", "N", "N", "Ti", "Ti", "Ti", "Ti", "Ti", "Ti", "Ti", "Ti", "Ti", "Ti", "N", "N", "N", "N", "N", "N", "N", "N", "N", "N", "Ti", "Ti", "Ti", "Ti", "Ti", "Ti", "Ti", "Ti", "Ti", "Ti", "N", "N", "N", "N", "N", "N", "N", "N", "N", "N", "Ti", "Ti", "Ti", "Ti", "Ti", "Ti", "Ti", "Ti", "Ti", "Ti", "N", "N", "N", "N", "N", "N", "N", "N", "N", "N", "Ti", "Ti", "Ti", "Ti", "Ti", "Ti", "Ti", "Ti", "Ti", "Ti", "N", "N", "N", "N", "N", "N", "N", "N", "N", "N"], "positions_A": [[-14.118, 4.123, 18.278], [-14.417, 6.435, 19.847], [-12.956, 5.172, 21.79], [-10.611, 3.745, 23.993], [-12.721, 2.795, 25.246], [-16.808, 7.206, 18.114], [-15.295, 9.712, 18.287], [-14.41, 9.024, 20.694], [-12.434, 7.201, 23.458], [-14.628, 6.432, 24.851], [-17.51, 11.15, 18.435], [-17.746, 13.235, 19.966], [-16.774, 12.294, 22.086], [-14.55, 11.142, 23.661], [-16.507, 9.764, 24.722], [-8.996, 3.249, 18.017], [-10.335, 6.089, 19.89], [-8.527, 4.926, 22.08], [-6.778, 3.853, 24.028], [-8.677, 2.688, 25.455], [-12.161, 6.927, 18.09], [-11.963, 10.22, 20.253], [-10.559, 8.171, 21.598], [-8.53, 7.362, 23.487], [-10.527, 6.193, 24.949], [-13.273, 11.544, 18.048], [-13.551, 13.954, 19.555], [-12.93, 12.385, 21.921], [-10.368, 10.95, 24.044], [-12.55, 9.636, 24.592], [-5.861, 3.306, 18.857], [-6.636, 5.268, 20.338], [-4.377, 5.543, 21.556], [-2.553, 3.985, 23.792], [-4.617, 2.81, 25.076], [-8.002, 6.528, 18.56], [-6.634, 8.801, 19.247], [-6.585, 8.684, 21.864], [-4.656, 7.396, 23.544], [-6.551, 6.312, 24.999], [-8.558, 10.157, 18.076], [-9.756, 11.932, 19.631], [-8.807, 12.053, 22.182], [-6.6, 10.965, 23.609], [-8.423, 9.564, 25.061], [-9.934, 1.947, 15.98], [-5.041, 1.018, 16.032], [-8.238, 4.304, 15.913], [-11.085, 7.315, 15.862], [0.124, -0.082, 15.88], [-2.952, 3.101, 15.92], [-6.052, 6.359, 15.943], [-9.066, 9.414, 15.82], [-1.02, 5.264, 16.001], [-3.981, 8.315, 15.889], [-9.586, 5.772, 15.858], [-4.554, 4.717, 15.859], [-7.541, 7.846, 15.835], [-8.566, 0.528, 15.839], [-11.669, 3.76, 15.844], [-2.52, 6.805, 15.832], [-5.504, 9.899, 15.804], [-6.443, 2.497, 15.847], [-12.614, 8.938, 15.816], [-1.554, 1.626, 15.828], [-11.555, 9.921, 14.484], [-6.526, 8.902, 14.53], [-7.512, 1.574, 14.515], [-10.633, 4.71, 14.528], [-13.601, 7.839, 14.498], [-2.503, 0.518, 14.552], [-5.541, 3.653, 14.626], [-8.567, 6.826, 14.51], [-0.492, 2.646, 14.566], [-3.531, 5.727, 14.552], [-9.065, 3.153, 14.527], [-4.015, 2.083, 14.535], [-7.061, 5.239, 14.536], [-10.075, 8.362, 14.46], [-11.061, 1.041, 14.496], [-2.025, 4.181, 14.524], [-5.042, 7.314, 14.493], [-6.023, -0.004, 14.511], [-12.09, 6.289, 14.513], [-3.003, 9.411, 14.493], [-11.076, 7.325, 13.001], [-6.042, 6.279, 13.001], [-9.063, 9.418, 13.001], [-10.07, 2.093, 13.001], [-13.09, 5.232, 13.001], [-4.028, 8.372, 13.001], [-5.035, 1.046, 13.001], [-8.056, 4.186, 13.001], [0.0, 0.0, 13.001], [-3.021, 3.139, 13.001], [-8.559, 0.523, 12.955], [-5.538, 9.941, 12.955], [-6.545, 2.616, 12.955], [-9.566, 5.756, 12.955], [-12.587, 8.895, 12.955], [-1.51, 1.57, 12.955], [-4.531, 4.709, 12.955], [-7.552, 7.848, 12.955], [-11.58, 3.663, 12.955], [-2.517, 6.802, 12.955], [-10.573, 4.709, 11.471], [-5.538, 3.663, 11.471], [-8.559, 6.802, 11.471], [-11.58, 9.941, 11.471], [-12.587, 2.616, 11.471], [-3.524, 5.756, 11.471], [-6.545, 8.895, 11.471], [-7.552, 1.57, 11.471], [-13.594, 7.848, 11.471], [-2.517, 0.523, 11.471], [-10.07, 8.372, 11.474], [-5.035, 7.325, 11.474], [-8.056, 10.465, 11.474], [-9.063, 3.139, 11.474], [-12.084, 6.279, 11.474], [-3.021, 9.418, 11.474], [-4.028, 2.093, 11.474], [-7.049, 5.232, 11.474], [-11.076, 1.046, 11.474], [-2.014, 4.186, 11.474], [-10.07, 2.093, 9.962], [-5.035, 1.046, 9.962], [-8.056, 4.186, 9.962], [-11.076, 7.325, 9.962], [-12.084, 0.0, 9.962], [-3.021, 3.139, 9.962], [-6.042, 6.279, 9.962], [-9.063, 9.418, 9.962], [-13.09, 5.232, 9.962], [-4.028, 8.372, 9.962], [-9.566, 5.756, 9.98], [-4.531, 4.709, 9.98], [-7.552, 7.848, 9.98], [-8.559, 0.523, 9.98], [-11.58, 3.663, 9.98], [-2.517, 6.802, 9.98], [-5.538, 9.941, 9.98], [-6.545, 2.616, 9.98], [-12.587, 8.895, 9.98], [-1.51, 1.57, 9.98], [-11.58, 9.941, 8.392], [-6.545, 8.895, 8.392], [-7.552, 1.57, 8.392], [-10.573, 4.709, 8.392], [-1.51, 7.848, 8.392], [-2.517, 0.523, 8.392], [-5.538, 3.663, 8.392], [-8.559, 6.802, 8.392], [-0.503, 2.616, 8.392], [-3.524, 5.756, 8.392], [-9.063, 3.139, 8.459], [-4.028, 2.093, 8.459], [-7.049, 5.232, 8.459], [-10.07, 8.372, 8.459], [-11.076, 1.046, 8.459], [-2.014, 4.186, 8.459], [-5.035, 7.325, 8.459], [-6.042, 0.0, 8.459], [-12.084, 6.279, 8.459], [-3.021, 9.418, 8.459], [-11.076, 7.325, 7.129], [-6.042, 6.279, 7.129], [-9.063, 9.418, 7.129], [-10.07, 2.093, 7.129], [-13.09, 5.232, 7.129], [-4.028, 8.372, 7.129], [-5.035, 1.046, 7.129], [-8.056, 4.186, 7.129], [-14.097, 10.465, 7.129], [-3.021, 3.139, 7.129], [-8.559, 0.523, 7.023], [-5.538, 9.941, 7.023], [-6.545, 2.616, 7.023], [-9.566, 5.756, 7.023], [-12.587, 8.895, 7.023], [-1.51, 1.57, 7.023], [-4.531, 4.709, 7.023], [-7.552, 7.848, 7.023], [-11.58, 3.663, 7.023], [-2.517, 6.802, 7.023]]}}], "notes_on_the_results": {"notes": ["in the first cell, the atoms of the sheet's lowest plane lie from 2.03 to 2.73 Å over the contact's top plane, and the barriers are means over places that differ by up to 0.43 eV", "in the second cell, the atoms of the sheet's lowest plane lie from 2.14 to 2.98 Å over the contact's top plane, and the barriers are means over places that differ by up to 0.41 eV", "the sheet is polar, so its ionisation energy and affinity are those of the side that faces the contact; on the free sheet's far side the vacuum level differs from that side's by +1.36 eV, in r²SCAN", "in the slab's own method the sheet's conduction edge lies at −0.11 eV from the Fermi level, so with 0.1 eV of smearing electrons enter that band and hold the Fermi level there; the electron barrier uses HSE06's edge with its spin–orbit shift, which lies at +0.17 eV from that one", "a bond in the sheet has changed by over 10%, so the barriers only say where the free sheet's edges would lie"]}, "run_times": ["starting structure from the learned potential PET-MAD, 2 runs (165 to 185 atoms): 157 to 164 s each on 16 vCPUs (AMD EPYC).", "r²SCAN+rVV10 relaxation in our DFT code, 4 runs (165 to 185 atoms): 597 to 5,408 s each on 60 vCPUs (AMD EPYC, Intel Xeon).", "r²SCAN+rVV10 single point in our DFT code, 2 runs (165 to 185 atoms): 280 to 419 s each on 60 vCPUs (Intel Xeon).", "r²SCAN+rVV10 single points on the whole and its two parts in our DFT code, 2 runs (165 to 185 atoms): 279 to 497 s each on 60 vCPUs (AMD EPYC, Intel Xeon)."]}